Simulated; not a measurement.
{"title": "Dissociative adsorption, on bare W(110): Mo(CO)₆ dissociates at its bond to CO", "sort": "dissociative adsorption", "process": "Steps of this sort occur in chemical vapour and atomic layer deposition. These molecules and this surface are one of many combinations that were calculated for comparison, and need not be a working process.", "equation": "Mo(CO)₆ → Mo(CO)₅* + CO*", "notation": "A star marks what is bound to the surface. CO is carbonyl.", "surface": "bare W(110)", "molecules": ["Mo(CO)₆, hexacarbonylmolybdenum"], "series": [{"series": "on several surfaces: Mo(CO)₆ dissociates at its bond to CO", "what_changes": "the surface", "here": "bare W(110)"}, {"series": "on bare W(110): M(CO)₆ dissociates at its bond to CO", "what_changes": "the central atom M", "here": "Mo"}, {"series": "on bare W(110): MoL₆ dissociates at its bond to L", "what_changes": "the ligand L", "here": "CO"}], "method": {"slab": "The slab was cut from the bulk crystal, with 4 atomic layers. The lowest 2 are held at the bulk's places. The cell has r²SCAN+rVV10's own lattice constants. For this record DFT relaxed all but the 32 held atoms of the slab's 64 (W₆₄), in a periodic cell of 10.95 by 10.95 Å at 109° (1.13 nm²) that is 27.5 Å high.", "dft": "Plane-wave PAW DFT in our DFT code, with a cutoff of 540 eV (around which the plane waves fade out), a 3×3 mesh of k-points centred on Γ, Gaussian smearing of 0.2 eV and a dipole correction. Each gas is one molecule in a box, at the same cutoff. Structures were converged on r²SCAN+rVV10's own forces, to 0.03 eV/Å unless a doubt says otherwise, by our optimiser, in which a learned potential only chooses the next point. Each energy is then a single point with a search for lower electronic states, magnetic ones included. The values in rev-vdW-DF2 and RPBE are such single points on r²SCAN+rVV10's structures, and not those methods' own minima or saddles. RPBE has no dispersion term, so can put a state that dispersion binds, as it does a large adsorbed molecule, far too high.", "search": "Paths were searched with the potential PET-MAD (PET-MAD-S 1.6, learned from r²SCAN without spin), with D3(BJ) added. From 8 choices of reacting atoms it relaxed 224 poses with the bonds half made, tried to climb from 32 of them to saddles, and drove the bonds from 20 other starts, and found 15 paths, repeats included. The choices were of these sorts: over one W atom; with the molecule's Mo brought to a W atom bonded to ten W, and its C to a W atom bonded to ten W; with only the ligand brought to a W atom bonded to ten W. A second learned potential made 184 further searches for saddles and relaxed 200 poses of the adsorbed gas. 7 of the lowest paths were then tried in DFT. The record gives one that runs downhill from the gas if there is one, and otherwise the lowest, preferring those without side reactions. Each saddle has a negative curvature in DFT, and was followed down on both sides. A lower path, or another reaction altogether, may exist. Any barrier between the gas and the path's start wasn't searched for in DFT.", "zero_point_terms": "They are harmonic, from the vibrations of 15 atoms at and around the reacting bonds, with all the others held. Each is for r²SCAN+rVV10's own states, and needn't suit a method whose value is between others.", "warnings": "The optimiser's points go through the program's interface for dynamics, which can warn of a trajectory's energy whenever the search jumps to an unrelated structure. A real change of electronic state at a given structure shows against its single point, and is then listed as a doubt."}, "known_errors": ["This sort of step missed our check against measurements. Against 10 barriers from the gas to the dissociation of H₂, CH₄ and NH₃ on elemental metals, derived from experiments, r²SCAN+rVV10 was off by 0.34 eV on average (55% of their mean size), and too low in 9. Of 24 differences over 0.3 eV between those cases, r²SCAN+rVV10 had the right sign in 24, and was off by 0.26 eV (35%) on average. Most of the references are for a rigid face, where ours relaxes. That of H₂ on Ru is on the way in from the gas, where ours is a later saddle. No precursor was checked.", "In 97 random steps of this kind, searched with one potential, a second search with twice the tries found a path more than 0.1 eV lower, or one with no barrier, in 16, where barriers averaged 0.9 eV. Three slower ones hadn't ended, and neither search can find a mechanism that wasn't among its routes.", "On our structures, mostly of non-metals, VASP's single points repeated 133 of r²SCAN+rVV10's barriers to 0.008 eV on average (1% of their mean size), and 159 reaction energies to 0.012 eV (1%). A finer k-mesh moved such values by under 0.01 eV on average (under 1%), and by 0.17 eV at most.", "Energies are electronic ones, extrapolated to no smearing, with no zero-point, thermal or entropy terms and no spin–orbit coupling. They hold for this slab and coverage, and the slab's size wasn't varied for this case."], "doubts": ["Some of these results are doubtful; see the notes after them."], "reacting_bonds": {"site_and_mechanism": "with the molecule's Mo brought to a W atom bonded to ten W, and its C to a W atom bonded to ten W", "bonds_to_break": ["Mo65–C66"], "pairs_that_the_search_drew_together": ["Mo65–W52", "C66–W64"]}, "outcome": "One saddle was found on the path.", "values": [{"quantity": "barrier", "definition": "The energy of the saddle less that of the path's start.", "eV": {"r²SCAN+rVV10": 0.05, "rev-vdW-DF2": -0.04, "RPBE": -0.05}, "agreement": "The slab's 2 methods with dispersion disagree on the sign, and span 0.09 eV. RPBE, without dispersion, has the opposite sign to r²SCAN+rVV10.", "zero_point_term_to_add_eV": {"r²SCAN+rVV10": -0.02}}, {"quantity": "saddle's energy from the gas", "definition": "The energy of the saddle less that of the reactants apart. It's negative where the saddle lies below the gas's level.", "eV": {"r²SCAN+rVV10": -5.25, "rev-vdW-DF2": -4.48, "RPBE": -1.84}, "agreement": "The slab's 2 methods with dispersion agree on the sign, and span 0.77 eV, or 15% of r²SCAN+rVV10's value. RPBE, without dispersion, has the same sign as r²SCAN+rVV10.", "zero_point_term_to_add_eV": {"r²SCAN+rVV10": -0.12}}, {"quantity": "reverse barrier", "definition": "The energy of the saddle less that of the path's end.", "eV": {"r²SCAN+rVV10": 0.74, "rev-vdW-DF2": 0.64, "RPBE": 0.72}, "agreement": "The slab's 2 methods with dispersion span 0.10 eV, or 14% of r²SCAN+rVV10's value.", "zero_point_term_to_add_eV": {"r²SCAN+rVV10": -0.04}}, {"quantity": "largest rise", "definition": "Each method's own largest rise from one state to a later one, between the reactants and the products, among the states that it calculated. In r²SCAN+rVV10 it's from the path's start to the saddle.", "eV": {"r²SCAN+rVV10": 0.05, "rev-vdW-DF2": 0.0, "RPBE": 0.0}, "agreement": "The slab's 2 methods with dispersion span 0.05 eV.", "zero_point_term_to_add_eV": {"r²SCAN+rVV10": -0.02}}, {"quantity": "adsorption energy", "definition": "The energy of the path's start less that of the reactants apart. It's negative where the gas binds, before it reacts. Only places near the reacting sites were searched.", "eV": {"r²SCAN+rVV10": -5.29, "rev-vdW-DF2": -4.44, "RPBE": -1.79}, "agreement": "The slab's 2 methods with dispersion agree on the sign, and span 0.85 eV, or 16% of r²SCAN+rVV10's value. RPBE, without dispersion, has the same sign as r²SCAN+rVV10.", "zero_point_term_to_add_eV": {"r²SCAN+rVV10": -0.1}}, {"quantity": "reaction energy", "definition": "The energy of the path's end less that of the reactants apart. It's negative where the step releases energy. The product is the minimum in which this path ends, and may not be the lowest.", "eV": {"r²SCAN+rVV10": -5.99, "rev-vdW-DF2": -5.12, "RPBE": -2.56}, "agreement": "The slab's 2 methods with dispersion agree on the sign, and span 0.87 eV, or 15% of r²SCAN+rVV10's value. RPBE, without dispersion, has the same sign as r²SCAN+rVV10.", "zero_point_term_to_add_eV": {"r²SCAN+rVV10": -0.09}}], "rate_constants": {"about": "log₁₀ of rates in s⁻¹ over one saddle at one site, by harmonic transition-state theory. Each takes its method's energies, and r²SCAN+rVV10's quantum vibrations of the atoms that the zero-point terms cover, with those under 50 cm⁻¹ raised to that. The spread is that of the methods with dispersion. It isn't the whole error, since tunnelling, other paths, anharmonic motion and the other atoms' entropy are left out. None is given where a barrier is too low for the theory, or from a molecule that the method binds by under 3kT. They haven't been checked against measurements, and aren't rates of growth or etching.", "tables": [{"of": "Backwards from the path's end over the saddle.", "rates": [{"celsius": 100, "log10_per_second": {"r²SCAN+rVV10": 3.2, "rev-vdW-DF2": 4.5, "RPBE": 3.5}, "spread_in_decades": 1.3}, {"celsius": 200, "log10_per_second": {"r²SCAN+rVV10": 5.2, "rev-vdW-DF2": 6.3, "RPBE": 5.4}, "spread_in_decades": 1.1}, {"celsius": 300, "log10_per_second": {"r²SCAN+rVV10": 6.6, "rev-vdW-DF2": 7.4, "RPBE": 6.7}, "spread_in_decades": 0.8}, {"celsius": 400, "log10_per_second": {"r²SCAN+rVV10": 7.5, "rev-vdW-DF2": 8.2, "RPBE": 7.7}, "spread_in_decades": 0.7}]}]}, "notes": ["A separate search over sites and conformers found no product of this equation alone that lies more than 0.05 eV below this path's."], "states": {"about": "All of these are r²SCAN+rVV10's, unless a key names another method. An atom's number is its place in the cell, and a bonded neighbour is any atom within about 1.3 times the sum of the covalent radii, which at a saddle can be a mere contact. Energies count from the surface before the step, with any arriving gas far away. An imaginary wavenumber is from DFT's curvature along a direction that the optimiser's model gave, so its size is a lower limit. Stiff vibrations are the harmonic ones above 1300 cm⁻¹, of the atoms around the reacting bonds alone. Where a molecule has no bound empty level, its LUMO is a state of its box. A d band's centre is taken from 10 eV below the Fermi level to 5 eV above. The dipole is the whole cell's, and is positive where its positive end is on top.", "in_order": [{"state": "the surface before the step", "is": "a minimum", "bonded_neighbours_Å": {"W52": "10 W at 2.68 to 3.16", "W64": "10 W at 2.68 to 3.16"}, "bader_charges_e": {"W52": -0.06, "W64": -0.06}, "work_function_eV": 4.99, "d_band_centres_from_the_fermi_level_eV": {"W52": -0.2, "W64": -0.2}, "dipole_e_Å": 0.06}, {"state": "the arriving gas", "is": "a molecule of MoC₆O₆", "lengths_Å": {"Mo65–C66": 2.05}, "stiff_vibrations_per_cm": [2042, 2042, 2043, 2068, 2069, 2165], "bonded_neighbours_Å": {"Mo65": "C74 2.05, C66 2.05, C72 2.05, C70 2.05, C68 2.05, C76 2.05", "C66": "O67 1.14, Mo65 2.05"}, "bader_charges_e": {"Mo65": 1.45, "C66": 0.93}, "homo_lumo_gap_eV": {"r²SCAN+rVV10": 3.91}}, {"state": "the path's start", "is": "a minimum", "energy_eV": -5.29, "lengths_Å": {"Mo65–C66": 2.44, "Mo65–W52": 2.78, "C66–W64": 2.15}, "stiff_vibrations_per_cm": [2021, 2055, 2090], "bonded_neighbours_Å": {"W52": "C66 2.08, C68 2.39, 10 W at 2.67 to 3.41, Mo65 2.78", "W64": "C66 2.15, O67 2.22, 10 W at 2.67 to 3.35, Mo65 3.30", "Mo65": "C76 2.02, C74 2.03, C72 2.03, C70 2.24, C68 2.30, C66 2.44, W52 2.78, W51 2.98, W63 2.98, W64 3.30", "C66": "O67 1.38, W52 2.08, W64 2.15, W49 2.30, Mo65 2.44"}, "bader_charges_e": {"W52": 0.51, "W64": 0.36, "Mo65": 1.27, "C66": -0.38, "sum over the atoms from the gas": -3.77}, "work_function_eV": 5.04, "dipole_e_Å": 0.03, "other_bonds_since_the_reactants": "W49–C66, W50–O71, W51–Mo65, W51–C68, W51–C70, W51–O71, W52–C66, W52–C68 and 9 more formed"}, {"state": "the saddle", "is": "a saddle", "energy_eV": -5.25, "lengths_Å": {"Mo65–C66": 2.71, "Mo65–W52": 2.79, "C66–W64": 2.16}, "imaginary_wavenumber_per_cm": 122, "stiff_vibrations_per_cm": [2009, 2052, 2087], "bonded_neighbours_Å": {"W52": "C66 2.12, C68 2.35, 10 W at 2.69 to 3.37, Mo65 2.79", "W64": "C66 2.16, O67 2.17, 10 W at 2.69 to 3.37, Mo65 3.37", "Mo65": "C76 2.01, C74 2.03, C72 2.04, C68 2.24, C70 2.27, W52 2.79, W63 2.89, W51 2.94, W64 3.37", "C66": "O67 1.37, W52 2.12, W64 2.16, W49 2.22"}, "bader_charges_e": {"W52": 0.5, "W64": 0.38, "Mo65": 1.23, "C66": -0.32, "sum over the atoms from the gas": -3.77}, "work_function_eV": 5.17, "dipole_e_Å": -0.05, "other_bonds_since_the_reactants": "W49–C66, W50–O71, W51–Mo65, W51–C68, W51–C70, W52–C66, W52–C68, W56–C68 and 7 more formed"}, {"state": "the path's end", "is": "a minimum", "energy_eV": -5.99, "lengths_Å": {"Mo65–C66": 3.87, "Mo65–W52": 2.81, "C66–W64": 2.37}, "stiff_vibrations_per_cm": [1389, 1999, 2048, 2086], "bonded_neighbours_Å": {"W52": "C68 2.32, 10 W at 2.69 to 3.29, Mo65 2.81", "W64": "O67 2.32, C66 2.37, 10 W at 2.69 to 3.23, Mo65 3.37", "Mo65": "C76 2.03, C72 2.04, C74 2.05, C68 2.17, C70 2.22, W63 2.72, W52 2.81, W51 2.86, W64 3.37", "C66": "O67 1.27, W49 1.95, W61 2.26, W64 2.37"}, "bader_charges_e": {"W52": 0.27, "W64": 0.28, "Mo65": 1.15, "C66": 0.0, "sum over the atoms from the gas": -3.63}, "work_function_eV": 5.24, "dipole_e_Å": -0.1, "other_bonds_since_the_reactants": "W49–C66, W50–O71, W51–Mo65, W51–C68, W51–C70, W52–C68, W56–C68, W56–O69 and 8 more formed"}]}, "structures": {"about": "Positions in Å of the reacting groups and the atoms that hold them, with the vacuum along +z. The slab is periodic in its plane, so two bonded atoms may be printed a cell apart. The minima and saddles are r²SCAN+rVV10's.", "the path's start": "W49 3.71 5.23 12.67; W50 6.42 -2.57 12.68; W51 5.53 0.12 12.77; W52 4.60 2.69 12.68; W56 7.33 2.63 12.76; W61 0.90 5.15 12.70; W62 3.64 -2.61 12.70; W63 2.62 -0.07 12.66; W64 1.81 2.46 12.70; Mo65 3.90 1.30 14.98; C66 3.20 3.43 14.02; O67 1.99 4.03 14.26; C68 6.05 1.55 14.20; O69 7.04 2.20 14.76; C70 3.99 -0.75 14.05; O71 4.95 -1.73 14.22; C72 4.42 2.80 16.23; O73 4.78 3.63 16.93; C74 2.06 1.20 15.82; O75 1.05 1.15 16.35; C76 4.71 0.10 16.39; O77 5.17 -0.56 17.20", "the saddle": "W49 3.70 5.25 12.66; W50 6.38 -2.57 12.75; W51 5.56 0.14 12.70; W52 4.56 2.70 12.69; W56 7.32 2.64 12.75; W61 0.90 5.10 12.72; W62 3.61 -2.63 12.70; W63 2.66 -0.09 12.69; W64 1.81 2.46 12.70; Mo65 3.96 1.16 14.95; C66 3.13 3.57 14.00; O67 1.85 3.89 14.33; C68 6.02 1.61 14.18; O69 7.03 2.23 14.75; C70 4.19 -0.87 13.97; O71 4.79 -2.09 14.32; C72 4.32 2.71 16.22; O73 4.58 3.55 16.95; C74 2.12 0.94 15.76; O75 1.10 0.84 16.28; C76 4.84 -0.01 16.32; O77 5.37 -0.68 17.08", "the path's end": "W49 3.63 5.20 12.70; W50 6.38 -2.56 12.73; W51 5.58 0.10 12.65; W52 4.55 2.65 12.68; W56 7.31 2.61 12.76; W61 0.81 5.09 12.67; W62 3.58 -2.64 12.65; W63 2.69 -0.07 12.73; W64 1.87 2.52 12.78; Mo65 4.01 0.98 14.87; C66 2.46 4.43 14.06; O67 1.44 3.90 14.59; C68 5.97 1.62 14.20; O69 7.01 2.19 14.75; C70 4.31 -1.01 13.93; O71 4.83 -2.26 14.30; C72 3.99 2.70 15.97; O73 4.02 3.62 16.65; C74 2.13 0.64 15.62; O75 1.11 0.52 16.13; C76 4.96 0.05 16.41; O77 5.53 -0.51 17.22"}, "notes_on_the_results": {"doubts": ["Another proposed path, which might be lower, came to nothing in DFT. It reacted in another way first.", "One of the potential's lowest adsorbed complexes reacted as DFT relaxed it, by this step or another, so there may be a way with no barrier, or a deeper well before the saddle."]}, "run_times": ["search for the step's paths with the learned potential PET-MAD and D3(BJ) (77 atoms): 1,355 s on 16 vCPUs (Intel Xeon).", "first guesses at the step's saddles with the learned potential PET-MAD and D3(BJ) (77 atoms): 187 s on 16 vCPUs (AMD EPYC).", "searches for saddles and their ends with a learned potential, and not DFT, 3 runs (77 atoms): 25 to 500 s each on one shared H100.", "turning groups about their bonds, with no energies: 3 s on 4 vCPUs (AMD EPYC).", "relaxations with a learned potential, and not DFT, 2 runs (77 atoms): 25 to 65 s each on one shared H100.", "checks of the proposed structures with the learned potential PET-MAD and D3(BJ), 2 runs (77 atoms): 18 to 226 s each on 8 vCPUs (AMD EPYC, Intel Xeon).", "r²SCAN+rVV10 relaxation in our DFT code, with the learned potential PET-MAD choosing the steps, 9 runs (64 to 77 atoms): 177 to 806 s each on 16 vCPUs (AMD EPYC, Intel Xeon).", "r²SCAN+rVV10 single point in our DFT code, with a search for lower electronic states, 12 runs (64 to 77 atoms): 764 to 1,619 s each on 16 vCPUs (AMD EPYC, Intel Xeon).", "r²SCAN+rVV10 relaxation of a molecule in our DFT code, with the learned potential PET-MAD choosing the steps (13 atoms): 100 s on 8 vCPUs (AMD EPYC).", "r²SCAN+rVV10 single point of a molecule in our DFT code, with a search for lower electronic states (13 atoms): 61 s on 8 vCPUs (AMD EPYC).", "r²SCAN+rVV10 search for saddles and their ends in our DFT code, with the learned potential PET-MAD choosing the steps (77 atoms): 37,356 s on 16 vCPUs (AMD EPYC).", "search for the lowest product with the learned potential PET-MAD and D3(BJ) (77 atoms): 224 s on 16 vCPUs (Intel Xeon).", "rev-vdW-DF2 single point of a molecule in our DFT code, with a search for lower electronic states (13 atoms): 41 s on 8 vCPUs (AMD EPYC).", "RPBE single point of a molecule in our DFT code, with a search for lower electronic states (13 atoms): 23 s on 8 vCPUs (AMD EPYC).", "rev-vdW-DF2 single point in our DFT code, with a search for lower electronic states (64 atoms): 525 s on 16 vCPUs (Intel Xeon).", "RPBE single point in our DFT code, with a search for lower electronic states (64 atoms): 444 s on 16 vCPUs (AMD EPYC).", "rev-vdW-DF2 single points on 3 structures in our DFT code, with a search for lower electronic states (77 atoms): 1,267 s on 16 vCPUs (AMD EPYC).", "RPBE single points on 3 structures in our DFT code, with a search for lower electronic states (77 atoms): 1,623 s on 16 vCPUs (AMD EPYC).", "r²SCAN+rVV10 force constants by finite differences in our DFT code, 4 runs (64 to 77 atoms): 693 to 6,016 s each on 16 vCPUs (AMD EPYC, Intel Xeon).", "r²SCAN+rVV10 force constants by finite differences in our DFT code (13 atoms): 613 s on 8 vCPUs (AMD EPYC)."]}